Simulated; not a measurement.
{"formula": "AgFeP2O7", "space_group": "P2_1/c", "property": "infrared spectrum", "method": {"name": "r²SCAN+U (U = 2.5 eV on Fe), from the harmonic vibrations at Γ and the Born charges, with those charges from Berry phases, and with the electronic permittivity in HSE06", "program": "dft", "known_error": "In our tests of r²SCAN on 200 measured infrared and Raman lines of 41 crystals, half of the frequencies were within 1.6% and nine in ten within 7%, soft ones worst, but no intensity was compared with a measurement; none of those tests was on a magnet."}, "notes": ["In our tests HSE06's electronic permittivity was 5% below the measured one in MnO, and 7 to 25% below PBEsol+U's in four oxides.", "By symmetry, the optical modes are 33Ag + 33Bg, seen in Raman spectra alone; and 32Au + 31Bu, seen in infrared spectra alone.", "Only a few kinds of bond are examined in naming a mode's motion, so it may also stretch others.", "The lines are at their harmonic, transverse frequencies. Stability away from Γ wasn't calculated. Intensities are areas, averaged over directions and for a mole of the formula as it's written. A relative one has the largest as 100, and is null where symmetry forbids the line. Brackets give the direction of the field that is absorbed. Only the main shares of the kinetic energy are given.", "The remaining notes are on the crystal's structure and ground state.", "In our tests on oxides, the gap in r²SCAN with a U missed measured ones by 0.5 eV on average, and was about as often too wide as too narrow.", "r²SCAN+U can choose the wrong magnetic order, or give one to a crystal that really has none."], "structure": {"cell": {"a": 7.362, "b": 8.016, "c": 9.606, "beta": 111.85}, "sites": [["Ag", "4e", 0.2009, 0.0259, 0.1841], ["Fe", "4e", 0.2405, 0.008, 0.7478], ["P", "4e", 0.1754, 0.7079, 0.9521], ["P", "4e", 0.4235, 0.2465, 0.0428], ["O", "4e", 0.0366, 0.5843, 0.8456], ["O", "4e", 0.141, 0.6114, 0.3962], ["O", "4e", 0.1879, 0.6973, 0.113], ["O", "4e", 0.311, 0.2094, 0.8785], ["O", "4e", 0.3133, 0.1336, 0.6028], ["O", "4e", 0.3821, 0.6536, 0.9446], ["O", "4e", 0.4887, 0.0892, 0.1393]], "relaxed_in": "r²SCAN+U (U = 2.5 eV on Fe)", "starting_structure": "a measured one from the Crystallography Open Database"}, "values": {"infrared_active_lines": 63, "strongest_line_cm-1": 1087, "its_intensity_km_per_mol": 2061, "total_intensity_km_per_mol": 10027, "highest_polar_longitudinal_frequency_cm-1": 1245, "lines": [{"frequency_cm-1": 39, "symmetry": "Ag", "relative_intensity": null, "raman_active": true, "kinetic_energy": "Ag 92%"}, {"frequency_cm-1": 43, "symmetry": "Bu (⊥ b)", "relative_intensity": 0, "raman_active": false, "kinetic_energy": "Ag 80%"}, {"frequency_cm-1": 44, "symmetry": "Bg", "relative_intensity": null, "raman_active": true, "kinetic_energy": "Ag 98%"}, {"frequency_cm-1": 45, "symmetry": "Au (∥ b)", "relative_intensity": 0, "raman_active": false, "kinetic_energy": "Ag 94%"}, {"frequency_cm-1": 59, "symmetry": "Ag", "relative_intensity": null, "raman_active": true, "kinetic_energy": "Ag 84%"}, {"frequency_cm-1": 65, "symmetry": "Bg", "relative_intensity": null, "raman_active": true, "kinetic_energy": "Ag 91%"}, {"frequency_cm-1": 69, "symmetry": "Au (∥ b)", "relative_intensity": 0, "raman_active": false, "kinetic_energy": "Ag 72%, O 16%"}, {"frequency_cm-1": 73, "symmetry": "Bu (⊥ b)", "relative_intensity": 0, "raman_active": false, "kinetic_energy": "Ag 76%"}, {"frequency_cm-1": 77, "symmetry": "Bg", "relative_intensity": null, "raman_active": true, "kinetic_energy": "Ag 68%, O 17%"}, {"frequency_cm-1": 86, "symmetry": "Ag", "relative_intensity": null, "raman_active": true, "kinetic_energy": "O 56%, Ag 22%"}, {"frequency_cm-1": 99, "symmetry": "Ag", "relative_intensity": null, "raman_active": true, "kinetic_energy": "Ag 75%, O 19%"}, {"frequency_cm-1": 102, "symmetry": "Au (∥ b)", "relative_intensity": 0, "raman_active": false, "kinetic_energy": "Ag 80%"}, {"frequency_cm-1": 109, "symmetry": "Bu (⊥ b)", "relative_intensity": 0, "raman_active": false, "kinetic_energy": "O 66%, P 17%"}, {"frequency_cm-1": 110, "symmetry": "Ag", "relative_intensity": null, "raman_active": true, "kinetic_energy": "O 58%, P 23%"}, {"frequency_cm-1": 118, "symmetry": "Au (∥ b)", "relative_intensity": 0, "raman_active": false, "kinetic_energy": "O 64%, Fe 16%, P 15%"}, {"frequency_cm-1": 122, "symmetry": "Bg", "relative_intensity": null, "raman_active": true, "kinetic_energy": "O 89%", "motion": "bends P₂O₇ groups"}, {"frequency_cm-1": 134, "symmetry": "Bu (⊥ b)", "relative_intensity": 0, "raman_active": false, "kinetic_energy": "Ag 40%, O 39%"}, {"frequency_cm-1": 137, "symmetry": "Ag", "relative_intensity": null, "raman_active": true, "kinetic_energy": "O 57%, Fe 31%"}, {"frequency_cm-1": 138, "symmetry": "Bg", "relative_intensity": null, "raman_active": true, "kinetic_energy": "O 42%, Fe 32%, P 20%"}, {"frequency_cm-1": 139, "symmetry": "Au (∥ b)", "relative_intensity": 0, "raman_active": false, "kinetic_energy": "O 66%, P 26%", "motion": "shifts P₂O₇ groups"}, {"frequency_cm-1": 140, "symmetry": "Bu (⊥ b)", "relative_intensity": 0, "raman_active": false, "kinetic_energy": "O 72%, Ag 20%"}, {"frequency_cm-1": 147, "symmetry": "Bg", "relative_intensity": null, "raman_active": true, "kinetic_energy": "O 65%, P 18%", "motion": "turns P₂O₇ groups"}, {"frequency_cm-1": 149, "symmetry": "Ag", "relative_intensity": null, "raman_active": true, "kinetic_energy": "O 91%", "motion": "bends P₂O₇ groups"}, {"frequency_cm-1": 156, "symmetry": "Au (∥ b)", "relative_intensity": 0, "raman_active": false, "kinetic_energy": "O 69%, P 16%", "motion": "turns P₂O₇ groups"}, {"frequency_cm-1": 160, "symmetry": "Bg", "relative_intensity": null, "raman_active": true, "kinetic_energy": "O 48%, Ag 20%, Fe 18%"}, {"frequency_cm-1": 160, "symmetry": "Ag", "relative_intensity": null, "raman_active": true, "kinetic_energy": "O 38%, Fe 35%, P 26%"}, {"frequency_cm-1": 165, "symmetry": "Bu (⊥ b)", "relative_intensity": 0, "raman_active": false, "kinetic_energy": "O 77%, P 18%", "motion": "turns P₂O₇ groups"}, {"frequency_cm-1": 175, "symmetry": "Bg", "relative_intensity": null, "raman_active": true, "kinetic_energy": "O 80%"}, {"frequency_cm-1": 180, "symmetry": "Ag", "relative_intensity": null, "raman_active": true, "kinetic_energy": "O 73%, P 25%", "motion": "shifts P₂O₇ groups"}, {"frequency_cm-1": 187, "symmetry": "Au (∥ b)", "relative_intensity": 0, "raman_active": false, "kinetic_energy": "O 71%, Fe 18%"}, {"frequency_cm-1": 187, "symmetry": "Bg", "relative_intensity": null, "raman_active": true, "kinetic_energy": "O 70%, P 16%"}, {"frequency_cm-1": 201, "symmetry": "Bu (⊥ b)", "relative_intensity": 4, "raman_active": false, "kinetic_energy": "O 76%, Fe 17%"}, {"frequency_cm-1": 203, "symmetry": "Bg", "relative_intensity": null, "raman_active": true, "kinetic_energy": "O 74%, P 22%"}, {"frequency_cm-1": 206, "symmetry": "Ag", "relative_intensity": null, "raman_active": true, "kinetic_energy": "O 67%, P 21%"}, {"frequency_cm-1": 209, "symmetry": "Au (∥ b)", "relative_intensity": 4, "raman_active": false, "kinetic_energy": "O 51%, Fe 43%"}, {"frequency_cm-1": 212, "symmetry": "Bu (⊥ b)", "relative_intensity": 0, "raman_active": false, "kinetic_energy": "O 73%, P 17%"}, {"frequency_cm-1": 217, "symmetry": "Ag", "relative_intensity": null, "raman_active": true, "kinetic_energy": "O 56%, Fe 26%, P 15%"}, {"frequency_cm-1": 225, "symmetry": "Au (∥ b)", "relative_intensity": 0, "raman_active": false, "kinetic_energy": "O 74%, P 24%"}, {"frequency_cm-1": 226, "symmetry": "Bg", "relative_intensity": null, "raman_active": true, "kinetic_energy": "Fe 51%, O 40%"}, {"frequency_cm-1": 232, "symmetry": "Au (∥ b)", "relative_intensity": 0, "raman_active": false, "kinetic_energy": "O 60%, Fe 33%"}, {"frequency_cm-1": 232, "symmetry": "Bu (⊥ b)", "relative_intensity": 5, "raman_active": false, "kinetic_energy": "O 73%, Fe 19%"}, {"frequency_cm-1": 238, "symmetry": "Bu (⊥ b)", "relative_intensity": 11, "raman_active": false, "kinetic_energy": "O 51%, Fe 45%"}, {"frequency_cm-1": 245, "symmetry": "Bg", "relative_intensity": null, "raman_active": true, "kinetic_energy": "O 68%, Fe 21%"}, {"frequency_cm-1": 246, "symmetry": "Au (∥ b)", "relative_intensity": 0, "raman_active": false, "kinetic_energy": "O 56%, Fe 36%"}, {"frequency_cm-1": 249, "symmetry": "Ag", "relative_intensity": null, "raman_active": true, "kinetic_energy": "O 58%, Fe 30%"}, {"frequency_cm-1": 264, "symmetry": "Bu (⊥ b)", "relative_intensity": 3, "raman_active": false, "kinetic_energy": "O 74%, Fe 16%", "motion": "bends P₂O₇ groups"}, {"frequency_cm-1": 264, "symmetry": "Ag", "relative_intensity": null, "raman_active": true, "kinetic_energy": "O 54%, Fe 38%"}, {"frequency_cm-1": 265, "symmetry": "Au (∥ b)", "relative_intensity": 6, "raman_active": false, "kinetic_energy": "Fe 46%, O 42%"}, {"frequency_cm-1": 268, "symmetry": "Ag", "relative_intensity": null, "raman_active": true, "kinetic_energy": "O 55%, Fe 40%"}, {"frequency_cm-1": 278, "symmetry": "Bg", "relative_intensity": null, "raman_active": true, "kinetic_energy": "O 52%, Fe 40%"}, {"frequency_cm-1": 282, "symmetry": "Au (∥ b)", "relative_intensity": 4, "raman_active": false, "kinetic_energy": "O 78%", "motion": "bends P₂O₇ groups"}, {"frequency_cm-1": 285, "symmetry": "Bu (⊥ b)", "relative_intensity": 26, "raman_active": false, "kinetic_energy": "Fe 51%, O 44%", "motion": "stretches Fe–O"}, {"frequency_cm-1": 294, "symmetry": "Bu (⊥ b)", "relative_intensity": 0, "raman_active": false, "kinetic_energy": "O 51%, Fe 41%"}, {"frequency_cm-1": 299, "symmetry": "Ag", "relative_intensity": null, "raman_active": true, "kinetic_energy": "O 72%, Fe 22%"}, {"frequency_cm-1": 300, "symmetry": "Bg", "relative_intensity": null, "raman_active": true, "kinetic_energy": "O 57%, Fe 34%"}, {"frequency_cm-1": 311, "symmetry": "Au (∥ b)", "relative_intensity": 13, "raman_active": false, "kinetic_energy": "O 77%", "motion": "stretches Fe–O"}, {"frequency_cm-1": 328, "symmetry": "Bg", "relative_intensity": null, "raman_active": true, "kinetic_energy": "O 82%", "motion": "bends P₂O₇ groups"}, {"frequency_cm-1": 332, "symmetry": "Au (∥ b)", "relative_intensity": 0, "raman_active": false, "kinetic_energy": "O 91%", "motion": "bends P₂O₇ groups"}, {"frequency_cm-1": 345, "symmetry": "Bg", "relative_intensity": null, "raman_active": true, "kinetic_energy": "O 67%, Fe 20%", "motion": "bends P₂O₇ groups"}, {"frequency_cm-1": 346, "symmetry": "Ag", "relative_intensity": null, "raman_active": true, "kinetic_energy": "O 86%", "motion": "bends P₂O₇ groups"}, {"frequency_cm-1": 348, "symmetry": "Bu (⊥ b)", "relative_intensity": 0, "raman_active": false, "kinetic_energy": "O 87%", "motion": "bends P₂O₇ groups"}, {"frequency_cm-1": 353, "symmetry": "Bu (⊥ b)", "relative_intensity": 4, "raman_active": false, "kinetic_energy": "O 82%", "motion": "bends P₂O₇ groups"}, {"frequency_cm-1": 366, "symmetry": "Ag", "relative_intensity": null, "raman_active": true, "kinetic_energy": "O 89%", "motion": "bends P₂O₇ groups"}, {"frequency_cm-1": 371, "symmetry": "Au (∥ b)", "relative_intensity": 3, "raman_active": false, "kinetic_energy": "O 83%", "motion": "bends P₂O₇ groups"}, {"frequency_cm-1": 375, "symmetry": "Bg", "relative_intensity": null, "raman_active": true, "kinetic_energy": "O 87%", "motion": "bends P₂O₇ groups"}, {"frequency_cm-1": 385, "symmetry": "Au (∥ b)", "relative_intensity": 0, "raman_active": false, "kinetic_energy": "O 93%", "motion": "bends P₂O₇ groups"}, {"frequency_cm-1": 392, "symmetry": "Bg", "relative_intensity": null, "raman_active": true, "kinetic_energy": "O 82%", "motion": "bends P₂O₇ groups"}, {"frequency_cm-1": 400, "symmetry": "Bu (⊥ b)", "relative_intensity": 4, "raman_active": false, "kinetic_energy": "O 85%", "motion": "bends P₂O₇ groups"}, {"frequency_cm-1": 407, "symmetry": "Ag", "relative_intensity": null, "raman_active": true, "kinetic_energy": "O 91%", "motion": "bends P₂O₇ groups"}, {"frequency_cm-1": 414, "symmetry": "Au (∥ b)", "relative_intensity": 2, "raman_active": false, "kinetic_energy": "O 90%", "motion": "bends P₂O₇ groups"}, {"frequency_cm-1": 427, "symmetry": "Ag", "relative_intensity": null, "raman_active": true, "kinetic_energy": "O 92%", "motion": "bends P₂O₇ groups"}, {"frequency_cm-1": 431, "symmetry": "Bu (⊥ b)", "relative_intensity": 3, "raman_active": false, "kinetic_energy": "O 92%", "motion": "bends P₂O₇ groups"}, {"frequency_cm-1": 432, "symmetry": "Bg", "relative_intensity": null, "raman_active": true, "kinetic_energy": "O 94%", "motion": "bends P₂O₇ groups"}, {"frequency_cm-1": 472, "symmetry": "Bu (⊥ b)", "relative_intensity": 0, "raman_active": false, "kinetic_energy": "O 76%, P 24%", "motion": "bends P₂O₇ groups"}, {"frequency_cm-1": 474, "symmetry": "Au (∥ b)", "relative_intensity": 0, "raman_active": false, "kinetic_energy": "O 75%, P 22%", "motion": "bends P₂O₇ groups"}, {"frequency_cm-1": 474, "symmetry": "Bg", "relative_intensity": null, "raman_active": true, "kinetic_energy": "O 74%, P 26%", "motion": "bends P₂O₇ groups"}, {"frequency_cm-1": 485, "symmetry": "Ag", "relative_intensity": null, "raman_active": true, "kinetic_energy": "O 76%, P 18%", "motion": "bends P₂O₇ groups"}, {"frequency_cm-1": 495, "symmetry": "Bu (⊥ b)", "relative_intensity": 25, "raman_active": false, "kinetic_energy": "O 61%, P 38%", "motion": "bends P₂O₇ groups"}, {"frequency_cm-1": 499, "symmetry": "Au (∥ b)", "relative_intensity": 0, "raman_active": false, "kinetic_energy": "O 59%, P 34%", "motion": "bends P₂O₇ groups"}, {"frequency_cm-1": 501, "symmetry": "Bg", "relative_intensity": null, "raman_active": true, "kinetic_energy": "O 67%, P 32%", "motion": "bends P₂O₇ groups"}, {"frequency_cm-1": 504, "symmetry": "Ag", "relative_intensity": null, "raman_active": true, "kinetic_energy": "O 66%, P 31%", "motion": "bends P₂O₇ groups"}, {"frequency_cm-1": 519, "symmetry": "Ag", "relative_intensity": null, "raman_active": true, "kinetic_energy": "O 69%, P 28%", "motion": "bends P₂O₇ groups"}, {"frequency_cm-1": 521, "symmetry": "Bg", "relative_intensity": null, "raman_active": true, "kinetic_energy": "O 78%, P 20%", "motion": "bends P₂O₇ groups"}, {"frequency_cm-1": 522, "symmetry": "Au (∥ b)", "relative_intensity": 0, "raman_active": false, "kinetic_energy": "O 74%, P 25%", "motion": "bends P₂O₇ groups"}, {"frequency_cm-1": 529, "symmetry": "Bu (⊥ b)", "relative_intensity": 6, "raman_active": false, "kinetic_energy": "O 65%, P 29%", "motion": "bends P₂O₇ groups"}, {"frequency_cm-1": 540, "symmetry": "Bu (⊥ b)", "relative_intensity": 2, "raman_active": false, "kinetic_energy": "O 79%, P 21%", "motion": "bends P₂O₇ groups"}, {"frequency_cm-1": 542, "symmetry": "Ag", "relative_intensity": null, "raman_active": true, "kinetic_energy": "O 73%, P 24%", "motion": "bends P₂O₇ groups"}, {"frequency_cm-1": 543, "symmetry": "Bg", "relative_intensity": null, "raman_active": true, "kinetic_energy": "O 73%, P 25%", "motion": "bends P₂O₇ groups"}, {"frequency_cm-1": 545, "symmetry": "Au (∥ b)", "relative_intensity": 2, "raman_active": false, "kinetic_energy": "O 74%, P 20%", "motion": "bends P₂O₇ groups"}, {"frequency_cm-1": 558, "symmetry": "Ag", "relative_intensity": null, "raman_active": true, "kinetic_energy": "O 74%, P 25%", "motion": "bends P₂O₇ groups"}, {"frequency_cm-1": 574, "symmetry": "Au (∥ b)", "relative_intensity": 2, "raman_active": false, "kinetic_energy": "O 77%, P 23%", "motion": "bends P₂O₇ groups"}, {"frequency_cm-1": 575, "symmetry": "Bu (⊥ b)", "relative_intensity": 9, "raman_active": false, "kinetic_energy": "O 70%, P 25%", "motion": "bends P₂O₇ groups"}, {"frequency_cm-1": 581, "symmetry": "Bg", "relative_intensity": null, "raman_active": true, "kinetic_energy": "O 70%, P 25%", "motion": "bends P₂O₇ groups"}, {"frequency_cm-1": 598, "symmetry": "Bu (⊥ b)", "relative_intensity": 3, "raman_active": false, "kinetic_energy": "O 74%, P 26%", "motion": "bends P₂O₇ groups"}, {"frequency_cm-1": 605, "symmetry": "Au (∥ b)", "relative_intensity": 2, "raman_active": false, "kinetic_energy": "O 69%, P 28%", "motion": "bends P₂O₇ groups"}, {"frequency_cm-1": 607, "symmetry": "Bg", "relative_intensity": null, "raman_active": true, "kinetic_energy": "O 74%, P 25%", "motion": "bends P₂O₇ groups"}, {"frequency_cm-1": 615, "symmetry": "Ag", "relative_intensity": null, "raman_active": true, "kinetic_energy": "O 71%, P 26%", "motion": "bends P₂O₇ groups"}, {"frequency_cm-1": 712, "symmetry": "Au (∥ b)", "relative_intensity": 9, "raman_active": false, "kinetic_energy": "P 57%, O 43%", "motion": "stretches P–O symmetrically"}, {"frequency_cm-1": 721, "symmetry": "Bu (⊥ b)", "relative_intensity": 0, "raman_active": false, "kinetic_energy": "P 57%, O 42%", "motion": "stretches P–O symmetrically"}, {"frequency_cm-1": 730, "symmetry": "Ag", "relative_intensity": null, "raman_active": true, "kinetic_energy": "P 53%, O 47%", "motion": "stretches P–O symmetrically"}, {"frequency_cm-1": 742, "symmetry": "Bg", "relative_intensity": null, "raman_active": true, "kinetic_energy": "O 50%, P 49%", "motion": "stretches P–O symmetrically"}, {"frequency_cm-1": 922, "symmetry": "Bu (⊥ b)", "relative_intensity": 51, "raman_active": false, "kinetic_energy": "O 81%, P 19%", "motion": "stretches P–O"}, {"frequency_cm-1": 925, "symmetry": "Bg", "relative_intensity": null, "raman_active": true, "kinetic_energy": "O 81%, P 19%", "motion": "stretches P–O"}, {"frequency_cm-1": 930, "symmetry": "Ag", "relative_intensity": null, "raman_active": true, "kinetic_energy": "O 81%, P 19%", "motion": "stretches P–O"}, {"frequency_cm-1": 931, "symmetry": "Au (∥ b)", "relative_intensity": 3, "raman_active": false, "kinetic_energy": "O 81%, P 19%", "motion": "stretches P–O"}, {"frequency_cm-1": 1011, "symmetry": "Ag", "relative_intensity": null, "raman_active": true, "kinetic_energy": "O 84%, P 16%", "motion": "stretches P–O"}, {"frequency_cm-1": 1011, "symmetry": "Bg", "relative_intensity": null, "raman_active": true, "kinetic_energy": "O 90%", "motion": "stretches P–O"}, {"frequency_cm-1": 1016, "symmetry": "Au (∥ b)", "relative_intensity": 8, "raman_active": false, "kinetic_energy": "O 81%, P 19%", "motion": "stretches P–O"}, {"frequency_cm-1": 1020, "symmetry": "Bu (⊥ b)", "relative_intensity": 16, "raman_active": false, "kinetic_energy": "O 91%", "motion": "stretches P–O"}, {"frequency_cm-1": 1020, "symmetry": "Au (∥ b)", "relative_intensity": 43, "raman_active": false, "kinetic_energy": "O 76%, P 24%", "motion": "stretches P–O"}, {"frequency_cm-1": 1028, "symmetry": "Bu (⊥ b)", "relative_intensity": 8, "raman_active": false, "kinetic_energy": "O 77%, P 23%", "motion": "stretches P–O"}, {"frequency_cm-1": 1035, "symmetry": "Ag", "relative_intensity": null, "raman_active": true, "kinetic_energy": "O 67%, P 33%", "motion": "stretches P–O"}, {"frequency_cm-1": 1044, "symmetry": "Bg", "relative_intensity": null, "raman_active": true, "kinetic_energy": "O 71%, P 28%", "motion": "stretches P–O"}, {"frequency_cm-1": 1062, "symmetry": "Au (∥ b)", "relative_intensity": 20, "raman_active": false, "kinetic_energy": "O 69%, P 30%", "motion": "stretches P–O antisymmetrically"}, {"frequency_cm-1": 1063, "symmetry": "Ag", "relative_intensity": null, "raman_active": true, "kinetic_energy": "O 67%, P 33%", "motion": "stretches P–O antisymmetrically"}, {"frequency_cm-1": 1067, "symmetry": "Bu (⊥ b)", "relative_intensity": 16, "raman_active": false, "kinetic_energy": "O 61%, P 38%", "motion": "stretches P–O antisymmetrically"}, {"frequency_cm-1": 1079, "symmetry": "Bg", "relative_intensity": null, "raman_active": true, "kinetic_energy": "O 69%, P 31%", "motion": "stretches P–O antisymmetrically"}, {"frequency_cm-1": 1083, "symmetry": "Ag", "relative_intensity": null, "raman_active": true, "kinetic_energy": "O 63%, P 36%", "motion": "stretches P–O antisymmetrically"}, {"frequency_cm-1": 1087, "symmetry": "Au (∥ b)", "relative_intensity": 7, "raman_active": false, "kinetic_energy": "O 65%, P 35%", "motion": "stretches P–O antisymmetrically"}, {"frequency_cm-1": 1087, "symmetry": "Bu (⊥ b)", "relative_intensity": 100, "raman_active": false, "kinetic_energy": "O 61%, P 39%", "motion": "stretches P–O antisymmetrically"}, {"frequency_cm-1": 1098, "symmetry": "Bg", "relative_intensity": null, "raman_active": true, "kinetic_energy": "O 62%, P 38%", "motion": "stretches P–O antisymmetrically"}, {"frequency_cm-1": 1100, "symmetry": "Ag", "relative_intensity": null, "raman_active": true, "kinetic_energy": "O 62%, P 38%", "motion": "stretches P–O antisymmetrically"}, {"frequency_cm-1": 1109, "symmetry": "Bg", "relative_intensity": null, "raman_active": true, "kinetic_energy": "O 62%, P 38%", "motion": "stretches P–O antisymmetrically"}, {"frequency_cm-1": 1117, "symmetry": "Bu (⊥ b)", "relative_intensity": 18, "raman_active": false, "kinetic_energy": "O 64%, P 36%", "motion": "stretches P–O antisymmetrically"}, {"frequency_cm-1": 1122, "symmetry": "Au (∥ b)", "relative_intensity": 20, "raman_active": false, "kinetic_energy": "O 65%, P 35%", "motion": "stretches P–O antisymmetrically"}, {"frequency_cm-1": 1134, "symmetry": "Ag", "relative_intensity": null, "raman_active": true, "kinetic_energy": "O 70%, P 30%", "motion": "stretches P–O"}, {"frequency_cm-1": 1187, "symmetry": "Bu (⊥ b)", "relative_intensity": 11, "raman_active": false, "kinetic_energy": "O 65%, P 35%", "motion": "stretches P–O antisymmetrically"}, {"frequency_cm-1": 1216, "symmetry": "Bg", "relative_intensity": null, "raman_active": true, "kinetic_energy": "O 62%, P 38%", "motion": "stretches P–O antisymmetrically"}, {"frequency_cm-1": 1231, "symmetry": "Au (∥ b)", "relative_intensity": 5, "raman_active": false, "kinetic_energy": "O 59%, P 41%", "motion": "stretches P–O antisymmetrically"}]}, "ground_state": {"method": "r²SCAN+U", "program": "dft", "energy_above_hull_meV_per_atom": 0, "magnetic_order": "antiferromagnetic"}, "notes_on_the_results": {"notes": ["The Born charges, as means over directions and each element's atoms, are 1.37 for Ag, 4.06 for Fe, 4.05 for P and −1.93 for O. A line's dipole needn't follow from the mean Born charges, since their principal values run from −3.76 to −1.01 for O."]}, "run_times": {"this_property": ["r²SCAN+U finite-difference Γ-point phonons with their ground state (44 atoms, 30 k-points, spin-polarised): 2.1 h on 16 vCPUs (AMD EPYC).", "r²SCAN+U single point with Berry-phase polarisation, 67 runs (44 atoms, 48 k-points, spin-polarised): 4.5 to 7.0 min each on 16 vCPUs (AMD EPYC), summing to 6.5 h.", "HSE06 single point (44 atoms, 12 k-points, spin-polarised): 86 s on 16 vCPUs (AMD EPYC).", "HSE06 DFPT permittivity and Born charges with their ground state (44 atoms, 12 k-points, spin-polarised): 39 min on 32 vCPUs (AMD EPYC).", "Together these used 159 vCPU-hours."]}}